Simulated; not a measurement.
{"material": "amorphous BScO₃ on GaN", "family": "amorphous insulators on GaN and silicon carbide", "design": {"channel": "GaN", "host": "B", "guest": "Sc", "share": 0.5, "nitrogen": 0}, "what": "one periodic stack of amorphous BScO₃ and GaN(0001), with two interfaces", "formula": "Ga120Sc25B25H18N120O84", "method": "Quenched from the melt with the learned potential PET-MAD, and partly relaxed in r²SCAN with the channel's inner planes held. The barriers use this stack's line-up, HSE06 edges for the channel, and dielectric-dependent PBE0 edges for the vibrating glass. The channel is two mirrored halves, whose backs are capped with hydrogen and face each other across a gap.", "check_against_measurements": {"summary": "Barriers for holes were compared with 18 photoemission values from three groups, mostly of simple oxides on GaN. A change of insulator within one group's values was 0.63 eV off, against 1.03 eV for predicting no change, but among the metal oxides alone it was hardly better than predicting no change. Barriers for electrons failed the same check (1.6 eV off, no better than no change), and oxynitrides, the interface's own dipole and the other properties are unchecked.", "properties": {"barrier for holes": {"bar": "missed, with an error in a change of 0.63 eV, where 0.5 was allowed and predicting no change gives 1.03", "least_change_taken_as_resolved": "0.65 eV"}}, "failed": {"barrier for electrons": "an error in a change of 1.63 eV, against a bar of 0.50 and 1.60 for predicting no change"}}, "known_limit": "Against 12 measured cases on GaN and SiC, ten of this method's conduction edges were within about 0.8 eV, as often high as low. MgO's was about 3 eV too low, and that of an oxide of Al and Ti 1.5 eV too high. So a change in the barrier for electrons between insulators was no better than predicting none.", "caveats": ["By our own rule, a cell is partly crystallised if its cations' strongest Bragg peak is over half a perfect crystal's. Glassy ones have 0.15 to 0.4 of it, and some lie between.", "The hybrid's gaps of these glasses can miss those of real films by about 2 eV either way. Silica's is 9.9 eV against a measured 8.9 (Afanas'ev and Stesmans, 2000), and MgO's barriers on GaN are 2.3 eV for holes and 0.1 for electrons, against a measured 1.2 and 2.8 (Supardan and colleagues, 2019)."], "quench_ps": 13.8, "partly_crystallised": false, "strongest_bragg_peak_of_the_cations": 0.151, "barriers_ev": {"electrons": 3.009, "holes": 1.328}, "r2scan_gap_at_one_k_point_ev": 2.35, "largest_force_left_ev_angstrom": 0.058, "structure_from_learned_potential": {"lattice_angstrom": [[9.567, 5.524, 0.0], [-9.567, 5.524, 0.0], [0.0, 0.0, 45.674]], "sites_fractional": [["Ga", 0.0001, 0.5041, 0.6129], ["Ga", 0.1659, 0.835, 0.6149], ["Ga", 0.9964, 0.9973, 0.6161], ["Ga", 0.1685, 0.3344, 0.6171], ["Ga", 0.3381, 0.6734, 0.6131], ["Ga", 0.3344, 0.1652, 0.6144], ["Ga", 0.4984, 0.496, 0.613], ["Ga", 0.6622, 0.8337, 0.6119], ["Ga", 0.5017, 0.0087, 0.6112], ["Ga", 0.6652, 0.3379, 0.6139], ["Ga", 0.8347, 0.6653, 0.6134], ["Ga", 0.8354, 0.1689, 0.6132], ["N", 0.1697, 0.67, 0.6002], ["N", 0.3307, 0.9997, 0.5996], ["N", 0.1661, 0.1653, 0.602], ["N", 0.3334, 0.5027, 0.6013], ["N", 0.5004, 0.8404, 0.5986], ["N", 0.4964, 0.3293, 0.5988], ["N", 0.6665, 0.6661, 0.6008], ["N", 0.8327, 0.9988, 0.6], ["N", 0.6714, 0.1743, 0.5994], ["N", 0.8326, 0.4998, 0.5991], ["N", 0.9992, 0.8337, 0.6003], ["N", 0.0046, 0.3379, 0.6011], ["Ga", 0.1672, 0.6676, 0.5574], ["Ga", 0.3323, 0.9999, 0.5571], ["Ga", 0.1666, 0.1664, 0.5585], ["Ga", 0.3326, 0.4996, 0.5579], ["Ga", 0.4998, 0.8342, 0.5564], ["Ga", 0.4994, 0.3321, 0.5568], ["Ga", 0.667, 0.6662, 0.5574], ["Ga", 0.8341, 0.0, 0.5574], ["Ga", 0.668, 0.1685, 0.557], ["Ga", 0.833, 0.4996, 0.5569], ["Ga", 0.0002, 0.8339, 0.5577], ["Ga", 0.0013, 0.3342, 0.5579], ["N", 0.0, 0.5, 0.5434], ["N", 0.1667, 0.8333, 0.5434], ["N", 0.0, 0.0, 0.5434], ["N", 0.1667, 0.3333, 0.5434], ["N", 0.3333, 0.6667, 0.5434], ["N", 0.3333, 0.1667, 0.5434], ["N", 0.5, 0.5, 0.5434], ["N", 0.6667, 0.8333, 0.5434], ["N", 0.5, 0.0, 0.5434], ["N", 0.6667, 0.3333, 0.5434], ["N", 0.8333, 0.6667, 0.5434], ["N", 0.8333, 0.1667, 0.5434], ["Ga", 0.0, 0.5, 0.5006], ["Ga", 0.1667, 0.8333, 0.5006], ["Ga", 0.0, 0.0, 0.5006], ["Ga", 0.1667, 0.3333, 0.5006], ["Ga", 0.3333, 0.6667, 0.5006], ["Ga", 0.3333, 0.1667, 0.5006], ["Ga", 0.5, 0.5, 0.5006], ["Ga", 0.6667, 0.8333, 0.5006], ["Ga", 0.5, 0.0, 0.5006], ["Ga", 0.6667, 0.3333, 0.5006], ["Ga", 0.8333, 0.6667, 0.5006], ["Ga", 0.8333, 0.1667, 0.5006], ["N", 0.1667, 0.6667, 0.4866], ["N", 0.3333, 1.0, 0.4866], ["N", 0.1667, 0.1667, 0.4866], ["N", 0.3333, 0.5, 0.4866], ["N", 0.5, 0.8333, 0.4866], ["N", 0.5, 0.3333, 0.4866], ["N", 0.6667, 0.6667, 0.4866], ["N", 0.8333, 1.0, 0.4866], ["N", 0.6667, 0.1667, 0.4866], ["N", 0.8333, 0.5, 0.4866], ["N", 0.0, 0.8333, 0.4866], ["N", 1.0, 0.3333, 0.4866], ["Ga", 0.1667, 0.6667, 0.4437], ["Ga", 0.3333, 1.0, 0.4437], ["Ga", 0.1667, 0.1667, 0.4437], ["Ga", 0.3333, 0.5, 0.4437], ["Ga", 0.5, 0.8333, 0.4437], ["Ga", 0.5, 0.3333, 0.4437], ["Ga", 0.6667, 0.6667, 0.4437], ["Ga", 0.8333, 1.0, 0.4437], ["Ga", 0.6667, 0.1667, 0.4437], ["Ga", 0.8333, 0.5, 0.4437], ["Ga", 0.0, 0.8333, 0.4437], ["Ga", 1.0, 0.3333, 0.4437], ["N", 0.0, 0.5, 0.4297], ["N", 0.1667, 0.8333, 0.4297], ["N", 0.0, 0.0, 0.4297], ["N", 0.1667, 0.3333, 0.4297], ["N", 0.3333, 0.6667, 0.4297], ["N", 0.3333, 0.1667, 0.4297], ["N", 0.5, 0.5, 0.4297], ["N", 0.6667, 0.8333, 0.4297], ["N", 0.5, 0.0, 0.4297], ["N", 0.6667, 0.3333, 0.4297], ["N", 0.8333, 0.6667, 0.4297], ["N", 0.8333, 0.1667, 0.4297], ["Ga", 0.0, 0.5, 0.3869], ["Ga", 0.1667, 0.8333, 0.3869], ["Ga", 0.0, 0.0, 0.3869], ["Ga", 0.1667, 0.3333, 0.3869], ["Ga", 0.3333, 0.6667, 0.3869], ["Ga", 0.3333, 0.1667, 0.3869], ["Ga", 0.5, 0.5, 0.3869], ["Ga", 0.6667, 0.8333, 0.3869], ["Ga", 0.5, 0.0, 0.3869], ["Ga", 0.6667, 0.3333, 0.3869], ["Ga", 0.8333, 0.6667, 0.3869], ["Ga", 0.8333, 0.1667, 0.3869], ["N", 0.1667, 0.6667, 0.3728], ["N", 0.3333, 1.0, 0.3728], ["N", 0.1667, 0.1667, 0.3728], ["N", 0.3333, 0.5, 0.3728], ["N", 0.5, 0.8333, 0.3728], ["N", 0.5, 0.3333, 0.3728], ["N", 0.6667, 0.6667, 0.3728], ["N", 0.8333, 1.0, 0.3728], ["N", 0.6667, 0.1667, 0.3728], ["N", 0.8333, 0.5, 0.3728], ["N", 0.0, 0.8333, 0.3728], ["N", 1.0, 0.3333, 0.3728], ["H", 0.3333, 1.0, 0.3505], ["H", 0.1667, 0.1667, 0.3505], ["H", 0.3333, 0.5, 0.3505], ["H", 0.5, 0.8333, 0.3505], ["H", 0.6667, 0.6667, 0.3505], ["H", 0.6667, 0.1667, 0.3505], ["H", 0.8333, 0.5, 0.3505], ["H", 0.0, 0.8333, 0.3505], ["H", 1.0, 0.3333, 0.3505], ["Ga", 0.0006, 0.492, 0.0038], ["Ga", 0.1626, 0.8172, 0.9988], ["Ga", 0.0064, 0.9925, 0.0004], ["Ga", 0.1687, 0.3236, 0.0014], ["Ga", 0.3345, 0.6587, 0.0007], ["Ga", 0.3377, 0.1651, 0.9995], ["Ga", 0.509, 0.4969, 0.9994], ["Ga", 0.6659, 0.8311, 0.0029], ["Ga", 0.4999, 0.9895, 0.9986], ["Ga", 0.6708, 0.3249, 0.9996], ["Ga", 0.8339, 0.6637, 0.0017], ["Ga", 0.836, 0.155, 0.9974], ["N", 0.17, 0.6594, 0.0152], ["N", 0.3314, 0.9916, 0.0112], ["N", 0.1702, 0.1587, 0.0151], ["N", 0.3387, 0.4927, 0.0132], ["N", 0.4968, 0.8254, 0.0155], ["N", 0.5052, 0.3299, 0.014], ["N", 0.6671, 0.6642, 0.0149], ["N", 0.8393, 0.9942, 0.0139], ["N", 0.6693, 0.1557, 0.0128], ["N", 0.8332, 0.4959, 0.0142], ["N", 0.0028, 0.8254, 0.0147], ["N", 0.9984, 0.3223, 0.0145], ["Ga", 0.1679, 0.6668, 0.0574], ["Ga", 0.333, 0.9988, 0.0556], ["Ga", 0.1673, 0.1655, 0.0572], ["Ga", 0.3345, 0.4992, 0.0565], ["Ga", 0.4991, 0.8327, 0.0574], ["Ga", 0.5006, 0.3331, 0.0566], ["Ga", 0.6662, 0.6661, 0.0574], ["Ga", 0.8349, 0.0004, 0.0567], ["Ga", 0.6673, 0.1648, 0.056], ["Ga", 0.8326, 0.4993, 0.0571], ["Ga", 0.0008, 0.8327, 0.057], ["Ga", 0.9992, 0.3306, 0.057], ["N", 0.0, 0.5, 0.0709], ["N", 0.1667, 0.8333, 0.0709], ["N", 0.0, 0.0, 0.0709], ["N", 0.1667, 0.3333, 0.0709], ["N", 0.3333, 0.6667, 0.0709], ["N", 0.3333, 0.1667, 0.0709], ["N", 0.5, 0.5, 0.0709], ["N", 0.6667, 0.8333, 0.0709], ["N", 0.5, 0.0, 0.0709], ["N", 0.6667, 0.3333, 0.0709], ["N", 0.8333, 0.6667, 0.0709], ["N", 0.8333, 0.1667, 0.0709], ["Ga", 0.0, 0.5, 0.1137], ["Ga", 0.1667, 0.8333, 0.1137], ["Ga", 0.0, 0.0, 0.1137], ["Ga", 0.1667, 0.3333, 0.1137], ["Ga", 0.3333, 0.6667, 0.1137], ["Ga", 0.3333, 0.1667, 0.1137], ["Ga", 0.5, 0.5, 0.1137], ["Ga", 0.6667, 0.8333, 0.1137], ["Ga", 0.5, 0.0, 0.1137], ["Ga", 0.6667, 0.3333, 0.1137], ["Ga", 0.8333, 0.6667, 0.1137], ["Ga", 0.8333, 0.1667, 0.1137], ["N", 0.1667, 0.6667, 0.1277], ["N", 0.3333, 1.0, 0.1277], ["N", 0.1667, 0.1667, 0.1277], ["N", 0.3333, 0.5, 0.1277], ["N", 0.5, 0.8333, 0.1277], ["N", 0.5, 0.3333, 0.1277], ["N", 0.6667, 0.6667, 0.1277], ["N", 0.8333, 1.0, 0.1277], ["N", 0.6667, 0.1667, 0.1277], ["N", 0.8333, 0.5, 0.1277], ["N", 0.0, 0.8333, 0.1277], ["N", 1.0, 0.3333, 0.1277], ["Ga", 0.1667, 0.6667, 0.1706], ["Ga", 0.3333, 1.0, 0.1706], ["Ga", 0.1667, 0.1667, 0.1706], ["Ga", 0.3333, 0.5, 0.1706], ["Ga", 0.5, 0.8333, 0.1706], ["Ga", 0.5, 0.3333, 0.1706], ["Ga", 0.6667, 0.6667, 0.1706], ["Ga", 0.8333, 1.0, 0.1706], ["Ga", 0.6667, 0.1667, 0.1706], ["Ga", 0.8333, 0.5, 0.1706], ["Ga", 0.0, 0.8333, 0.1706], ["Ga", 1.0, 0.3333, 0.1706], ["N", 0.0, 0.5, 0.1846], ["N", 0.1667, 0.8333, 0.1846], ["N", 0.0, 0.0, 0.1846], ["N", 0.1667, 0.3333, 0.1846], ["N", 0.3333, 0.6667, 0.1846], ["N", 0.3333, 0.1667, 0.1846], ["N", 0.5, 0.5, 0.1846], ["N", 0.6667, 0.8333, 0.1846], ["N", 0.5, 0.0, 0.1846], ["N", 0.6667, 0.3333, 0.1846], ["N", 0.8333, 0.6667, 0.1846], ["N", 0.8333, 0.1667, 0.1846], ["Ga", 0.0, 0.5, 0.2275], ["Ga", 0.1667, 0.8333, 0.2275], ["Ga", 0.0, 0.0, 0.2275], ["Ga", 0.1667, 0.3333, 0.2275], ["Ga", 0.3333, 0.6667, 0.2275], ["Ga", 0.3333, 0.1667, 0.2275], ["Ga", 0.5, 0.5, 0.2275], ["Ga", 0.6667, 0.8333, 0.2275], ["Ga", 0.5, 0.0, 0.2275], ["Ga", 0.6667, 0.3333, 0.2275], ["Ga", 0.8333, 0.6667, 0.2275], ["Ga", 0.8333, 0.1667, 0.2275], ["N", 0.1667, 0.6667, 0.2415], ["N", 0.3333, 1.0, 0.2415], ["N", 0.1667, 0.1667, 0.2415], ["N", 0.3333, 0.5, 0.2415], ["N", 0.5, 0.8333, 0.2415], ["N", 0.5, 0.3333, 0.2415], ["N", 0.6667, 0.6667, 0.2415], ["N", 0.8333, 1.0, 0.2415], ["N", 0.6667, 0.1667, 0.2415], ["N", 0.8333, 0.5, 0.2415], ["N", 0.0, 0.8333, 0.2415], ["N", 1.0, 0.3333, 0.2415], ["H", 0.3333, 1.0, 0.2638], ["H", 0.1667, 0.1667, 0.2638], ["H", 0.3333, 0.5, 0.2638], ["H", 0.5, 0.8333, 0.2638], ["H", 0.6667, 0.6667, 0.2638], ["H", 0.6667, 0.1667, 0.2638], ["H", 0.8333, 0.5, 0.2638], ["H", 0.0, 0.8333, 0.2638], ["H", 1.0, 0.3333, 0.2638], ["Sc", 0.1895, 0.6981, 0.6816], ["O", 0.1512, 0.2996, 0.909], ["Sc", 0.5356, 0.322, 0.9366], ["O", 0.5032, 0.738, 0.8647], ["Sc", 0.569, 0.8195, 0.7325], ["B", 0.451, 0.1305, 0.7236], ["O", 0.1691, 0.8453, 0.655], ["O", 0.6211, 0.8191, 0.6521], ["O", 0.636, 0.1275, 0.8548], ["O", 0.5144, 0.8737, 0.691], ["O", 0.7963, 0.597, 0.7327], ["O", 0.8404, 0.0879, 0.8101], ["O", 0.1589, 0.1367, 0.6979], ["Sc", 0.5744, 0.5454, 0.7336], ["O", 0.367, 0.7209, 0.6536], ["O", 0.6342, 0.9599, 0.7673], ["Sc", 0.5496, 0.9411, 0.8798], ["O", 0.2203, 0.5767, 0.7057], ["O", 0.9378, 0.8147, 0.7065], ["B", 0.3492, 0.2008, 0.7626], ["O", 0.1643, 0.6049, 0.9263], ["B", 0.6929, 0.6384, 0.9474], ["O", 0.0267, 0.9564, 0.8059], ["B", 0.8951, 0.6787, 0.7136], ["O", 0.9614, 0.9696, 0.9076], ["Sc", 0.5298, 0.6207, 0.8951], ["O", 0.9776, 0.9771, 0.6565], ["O", 0.1233, 0.3362, 0.7165], ["Sc", 0.7886, 0.9667, 0.9274], ["O", 0.1537, 0.2961, 0.962], ["O", 0.8858, 0.3581, 0.9105], ["O", 0.5521, 0.8444, 0.9189], ["Sc", 0.4616, 0.3082, 0.8694], ["O", 0.8596, 0.1404, 0.9561], ["O", 0.6503, 0.8559, 0.9631], ["O", 0.3312, 0.5488, 0.9141], ["O", 0.5685, 0.1117, 0.8049], ["O", 0.864, 0.4401, 0.8545], ["O", 0.5096, 0.8374, 0.8191], ["O", 0.9078, 0.2226, 0.7515], ["O", 0.0655, 0.0391, 0.7577], ["O", 0.4405, 0.0217, 0.74], ["O", 0.3679, 0.7927, 0.7465], ["B", 0.9685, 0.9063, 0.8821], ["B", 0.2833, 0.4057, 0.9091], ["O", 0.0362, 0.9809, 0.9607], ["O", 0.6365, 0.7104, 0.7068], ["B", 0.3431, 0.8824, 0.731], ["O", 0.5511, 0.4085, 0.6962], ["O", 0.8455, 0.6517, 0.6542], ["B", 0.5459, 0.8718, 0.9484], ["O", 0.8193, 0.6972, 0.9617], ["Sc", 0.9992, 0.1852, 0.6838], ["Sc", 0.0104, 0.3229, 0.9398], ["Sc", 0.327, 0.3207, 0.6862], ["O", 0.0069, 0.6353, 0.7742], ["B", 0.2372, 0.4697, 0.7134], ["Sc", 0.1756, 0.1431, 0.9368], ["O", 0.1043, 0.7425, 0.9603], ["Sc", 0.1178, 0.9526, 0.685], ["O", 0.5604, 0.6848, 0.7609], ["B", 0.5901, 0.175, 0.8318], ["O", 0.8417, 0.8485, 0.7701], ["O", 0.0115, 0.9737, 0.8558], ["O", 0.8037, 0.0055, 0.7001], ["O", 0.6024, 0.4562, 0.7739], ["B", 0.9723, 0.9424, 0.7763], ["B", 0.8464, 0.4566, 0.915], ["Sc", 0.2203, 0.1678, 0.8083], ["B", 0.5769, 0.4169, 0.6672], ["O", 0.8415, 0.1596, 0.6527], ["O", 0.5955, 0.5236, 0.8646], ["B", 0.0611, 0.6071, 0.9456], ["O", 0.3375, 0.11, 0.7834], ["O", 0.5215, 0.0615, 0.6507], ["Sc", 0.8381, 0.2427, 0.8714], ["B", 0.5036, 0.7277, 0.8345], ["O", 0.9597, 0.6196, 0.6958], ["B", 0.1207, 0.7174, 0.7863], ["O", 0.4302, 0.1705, 0.9028], ["O", 0.4884, 0.9452, 0.9592], ["O", 0.3519, 0.6526, 0.9605], ["O", 0.3779, 0.9407, 0.8908], ["O", 0.3568, 0.3105, 0.8351], ["Sc", 0.6804, 0.819, 0.7934], ["B", 0.9258, 0.6018, 0.666], ["Sc", 0.5547, 0.4671, 0.8153], ["O", 0.0035, 0.5518, 0.6523], ["Sc", 0.7887, 0.8382, 0.6825], ["O", 0.8019, 0.8128, 0.83], ["O", 0.9384, 0.7699, 0.8853], ["B", 0.2815, 0.6088, 0.9354], ["O", 0.2429, 0.8613, 0.7109], ["O", 0.172, 0.3182, 0.657], ["O", 0.6675, 0.3108, 0.9602], ["O", 0.082, 0.2371, 0.8012], ["O", 0.4888, 0.4553, 0.6521], ["O", 0.7591, 0.0578, 0.894], ["Sc", 0.0945, 0.227, 0.7553], ["B", 0.4992, 0.8007, 0.666], ["Sc", 0.7966, 0.5809, 0.8672], ["O", 0.3592, 0.1515, 0.6568], ["O", 0.2072, 0.9811, 0.9163], ["O", 0.6535, 0.3665, 0.6535], ["O", 0.8445, 0.26, 0.7035], ["O", 0.4037, 0.2133, 0.734], ["O", 0.5037, 0.1387, 0.6957], ["B", 0.9685, 0.1921, 0.8203], ["O", 0.5239, 0.6333, 0.8194], ["B", 0.827, 0.4432, 0.8261], ["O", 0.7835, 0.5408, 0.8205], ["Sc", 0.0062, 0.8148, 0.9318], ["Sc", 0.4442, 0.921, 0.7864], ["B", 0.9366, 0.9059, 0.8304], ["Sc", 0.7924, 0.4825, 0.7695], ["Sc", 0.6924, 0.0906, 0.683], ["O", 0.8295, 0.3647, 0.8036], ["O", 0.2343, 0.8012, 0.7986], ["O", 0.7224, 0.4428, 0.9046], ["O", 0.9839, 0.2489, 0.8471], ["B", 0.3369, 0.0234, 0.9038], ["O", 0.3654, 0.4766, 0.7154], ["O", 0.9423, 0.5875, 0.9266], ["Sc", 0.755, 0.1641, 0.7835], ["O", 0.5723, 0.5215, 0.9582], ["O", 0.3998, 0.3935, 0.9038], ["O", 0.573, 0.287, 0.8362], ["B", 0.8405, 0.2696, 0.7329], ["O", 0.3531, 0.2056, 0.9595], ["O", 0.7518, 0.3035, 0.7476], ["O", 0.2983, 0.2893, 0.7691], ["O", 0.6957, 0.6984, 0.9209], ["B", 0.4583, 0.1198, 0.6666], ["O", 0.0147, 0.4841, 0.9639]]}, "structure_after_r2scan": {"lattice_angstrom": [[9.567, 5.524, 0.0], [-9.567, 5.524, 0.0], [0.0, 0.0, 45.674]], "sites_fractional": [["Ga", 0.0004, 0.5063, 0.6135], ["Ga", 0.1674, 0.8375, 0.6144], ["Ga", 0.9965, 0.9986, 0.6158], ["Ga", 0.1713, 0.3368, 0.6164], ["Ga", 0.3393, 0.6759, 0.6134], ["Ga", 0.3348, 0.1681, 0.6134], ["Ga", 0.5004, 0.4989, 0.613], ["Ga", 0.6632, 0.8377, 0.6126], ["Ga", 0.5027, 0.0125, 0.6123], ["Ga", 0.6663, 0.3405, 0.6142], ["Ga", 0.8356, 0.6679, 0.6137], ["Ga", 0.8387, 0.1732, 0.6135], ["N", 0.1704, 0.6713, 0.6004], ["N", 0.3327, 0.0022, 0.5994], ["N", 0.1657, 0.1663, 0.6013], ["N", 0.3361, 0.5061, 0.6011], ["N", 0.5012, 0.8436, 0.5991], ["N", 0.4982, 0.3326, 0.5986], ["N", 0.668, 0.6704, 0.601], ["N", 0.8332, 0.0017, 0.6001], ["N", 0.6727, 0.1764, 0.5999], ["N", 0.8338, 0.5024, 0.5992], ["N", 0.0002, 0.8355, 0.6002], ["N", 0.0072, 0.3417, 0.601], ["Ga", 0.1672, 0.6675, 0.5576], ["Ga", 0.3329, 0.0001, 0.5571], ["Ga", 0.1663, 0.1663, 0.5582], ["Ga", 0.333, 0.5002, 0.5579], ["Ga", 0.5, 0.8348, 0.5568], ["Ga", 0.4998, 0.3326, 0.5568], ["Ga", 0.6673, 0.6671, 0.5577], ["Ga", 0.834, 0.0003, 0.5575], ["Ga", 0.668, 0.1686, 0.5574], ["Ga", 0.8331, 0.4999, 0.5571], ["Ga", 0.0002, 0.834, 0.5577], ["Ga", 0.0017, 0.3349, 0.558], ["N", 0.0, 0.5, 0.5434], ["N", 0.1667, 0.8333, 0.5434], ["N", 0.0, 0.0, 0.5434], ["N", 0.1667, 0.3333, 0.5434], ["N", 0.3333, 0.6667, 0.5434], ["N", 0.3333, 0.1667, 0.5434], ["N", 0.5, 0.5, 0.5434], ["N", 0.6667, 0.8333, 0.5434], ["N", 0.5, 0.0, 0.5434], ["N", 0.6667, 0.3333, 0.5434], ["N", 0.8333, 0.6667, 0.5434], ["N", 0.8333, 0.1667, 0.5434], ["Ga", 0.0, 0.5, 0.5006], ["Ga", 0.1667, 0.8333, 0.5006], ["Ga", 0.0, 0.0, 0.5006], ["Ga", 0.1667, 0.3333, 0.5006], ["Ga", 0.3333, 0.6667, 0.5006], ["Ga", 0.3333, 0.1667, 0.5006], ["Ga", 0.5, 0.5, 0.5006], ["Ga", 0.6667, 0.8333, 0.5006], ["Ga", 0.5, 0.0, 0.5006], ["Ga", 0.6667, 0.3333, 0.5006], ["Ga", 0.8333, 0.6667, 0.5006], ["Ga", 0.8333, 0.1667, 0.5006], ["N", 0.1667, 0.6667, 0.4866], ["N", 0.3333, 1.0, 0.4866], ["N", 0.1667, 0.1667, 0.4866], ["N", 0.3333, 0.5, 0.4866], ["N", 0.5, 0.8333, 0.4866], ["N", 0.5, 0.3333, 0.4866], ["N", 0.6667, 0.6667, 0.4866], ["N", 0.8333, 1.0, 0.4866], ["N", 0.6667, 0.1667, 0.4866], ["N", 0.8333, 0.5, 0.4866], ["N", 0.0, 0.8333, 0.4866], ["N", 1.0, 0.3333, 0.4866], ["Ga", 0.1667, 0.6667, 0.4437], ["Ga", 0.3333, 1.0, 0.4437], ["Ga", 0.1667, 0.1667, 0.4437], ["Ga", 0.3333, 0.5, 0.4437], ["Ga", 0.5, 0.8333, 0.4437], ["Ga", 0.5, 0.3333, 0.4437], ["Ga", 0.6667, 0.6667, 0.4437], ["Ga", 0.8333, 1.0, 0.4437], ["Ga", 0.6667, 0.1667, 0.4437], ["Ga", 0.8333, 0.5, 0.4437], ["Ga", 0.0, 0.8333, 0.4437], ["Ga", 1.0, 0.3333, 0.4437], ["N", 0.0, 0.5, 0.4297], ["N", 0.1667, 0.8333, 0.4297], ["N", 0.0, 0.0, 0.4297], ["N", 0.1667, 0.3333, 0.4297], ["N", 0.3333, 0.6667, 0.4297], ["N", 0.3333, 0.1667, 0.4297], ["N", 0.5, 0.5, 0.4297], ["N", 0.6667, 0.8333, 0.4297], ["N", 0.5, 0.0, 0.4297], ["N", 0.6667, 0.3333, 0.4297], ["N", 0.8333, 0.6667, 0.4297], ["N", 0.8333, 0.1667, 0.4297], ["Ga", 0.0, 0.5, 0.3869], ["Ga", 0.1667, 0.8333, 0.3869], ["Ga", 0.0, 0.0, 0.3869], ["Ga", 0.1667, 0.3333, 0.3869], ["Ga", 0.3333, 0.6667, 0.3869], ["Ga", 0.3333, 0.1667, 0.3869], ["Ga", 0.5, 0.5, 0.3869], ["Ga", 0.6667, 0.8333, 0.3869], ["Ga", 0.5, 0.0, 0.3869], ["Ga", 0.6667, 0.3333, 0.3869], ["Ga", 0.8333, 0.6667, 0.3869], ["Ga", 0.8333, 0.1667, 0.3869], ["N", 0.1667, 0.6667, 0.3728], ["N", 0.3333, 1.0, 0.3728], ["N", 0.1667, 0.1667, 0.3728], ["N", 0.3333, 0.5, 0.3728], ["N", 0.5, 0.8333, 0.3728], ["N", 0.5, 0.3333, 0.3728], ["N", 0.6667, 0.6667, 0.3728], ["N", 0.8333, 1.0, 0.3728], ["N", 0.6667, 0.1667, 0.3728], ["N", 0.8333, 0.5, 0.3728], ["N", 0.0, 0.8333, 0.3728], ["N", 1.0, 0.3333, 0.3728], ["H", 0.3333, 1.0, 0.3505], ["H", 0.1667, 0.1667, 0.3505], ["H", 0.3333, 0.5, 0.3505], ["H", 0.5, 0.8333, 0.3505], ["H", 0.6667, 0.6667, 0.3505], ["H", 0.6667, 0.1667, 0.3505], ["H", 0.8333, 0.5, 0.3505], ["H", 0.0, 0.8333, 0.3505], ["H", 1.0, 0.3333, 0.3505], ["Ga", 0.9973, 0.4962, 0.0035], ["Ga", 0.1585, 0.8211, 0.9991], ["Ga", 0.0028, 0.9959, 0.0007], ["Ga", 0.1648, 0.3275, 0.0013], ["Ga", 0.331, 0.6617, 0.0009], ["Ga", 0.3336, 0.1684, 0.9995], ["Ga", 0.5053, 0.4994, 0.9997], ["Ga", 0.662, 0.8336, 0.0026], ["Ga", 0.4959, 0.9924, 0.9989], ["Ga", 0.6658, 0.3271, 0.9995], ["Ga", 0.8301, 0.6677, 0.0012], ["Ga", 0.8321, 0.1584, 0.998], ["N", 0.1667, 0.6627, 0.0152], ["N", 0.328, 0.9949, 0.0115], ["N", 0.1669, 0.1627, 0.0151], ["N", 0.3354, 0.4958, 0.0132], ["N", 0.4936, 0.8281, 0.0157], ["N", 0.5014, 0.3324, 0.0143], ["N", 0.6637, 0.6672, 0.015], ["N", 0.8352, 0.9967, 0.0139], ["N", 0.6656, 0.1586, 0.013], ["N", 0.8294, 0.4991, 0.0139], ["N", 0.9988, 0.8285, 0.0149], ["N", 0.9951, 0.3265, 0.0145], ["Ga", 0.1675, 0.6672, 0.0574], ["Ga", 0.3325, 0.9993, 0.0556], ["Ga", 0.167, 0.1661, 0.0571], ["Ga", 0.3342, 0.4996, 0.0565], ["Ga", 0.4988, 0.833, 0.0574], ["Ga", 0.5001, 0.3334, 0.0566], ["Ga", 0.6659, 0.6666, 0.0573], ["Ga", 0.8343, 0.0005, 0.0567], ["Ga", 0.6668, 0.1653, 0.056], ["Ga", 0.8319, 0.4998, 0.0568], ["Ga", 0.0002, 0.833, 0.0571], ["Ga", 0.9988, 0.3313, 0.0569], ["N", 0.0, 0.5, 0.0709], ["N", 0.1667, 0.8333, 0.0709], ["N", 0.0, 0.0, 0.0709], ["N", 0.1667, 0.3333, 0.0709], ["N", 0.3333, 0.6667, 0.0709], ["N", 0.3333, 0.1667, 0.0709], ["N", 0.5, 0.5, 0.0709], ["N", 0.6667, 0.8333, 0.0709], ["N", 0.5, 0.0, 0.0709], ["N", 0.6667, 0.3333, 0.0709], ["N", 0.8333, 0.6667, 0.0709], ["N", 0.8333, 0.1667, 0.0709], ["Ga", 0.0, 0.5, 0.1137], ["Ga", 0.1667, 0.8333, 0.1137], ["Ga", 0.0, 0.0, 0.1137], ["Ga", 0.1667, 0.3333, 0.1137], ["Ga", 0.3333, 0.6667, 0.1137], ["Ga", 0.3333, 0.1667, 0.1137], ["Ga", 0.5, 0.5, 0.1137], ["Ga", 0.6667, 0.8333, 0.1137], ["Ga", 0.5, 0.0, 0.1137], ["Ga", 0.6667, 0.3333, 0.1137], ["Ga", 0.8333, 0.6667, 0.1137], ["Ga", 0.8333, 0.1667, 0.1137], ["N", 0.1667, 0.6667, 0.1277], ["N", 0.3333, 1.0, 0.1277], ["N", 0.1667, 0.1667, 0.1277], ["N", 0.3333, 0.5, 0.1277], ["N", 0.5, 0.8333, 0.1277], ["N", 0.5, 0.3333, 0.1277], ["N", 0.6667, 0.6667, 0.1277], ["N", 0.8333, 1.0, 0.1277], ["N", 0.6667, 0.1667, 0.1277], ["N", 0.8333, 0.5, 0.1277], ["N", 0.0, 0.8333, 0.1277], ["N", 1.0, 0.3333, 0.1277], ["Ga", 0.1667, 0.6667, 0.1706], ["Ga", 0.3333, 1.0, 0.1706], ["Ga", 0.1667, 0.1667, 0.1706], ["Ga", 0.3333, 0.5, 0.1706], ["Ga", 0.5, 0.8333, 0.1706], ["Ga", 0.5, 0.3333, 0.1706], ["Ga", 0.6667, 0.6667, 0.1706], ["Ga", 0.8333, 1.0, 0.1706], ["Ga", 0.6667, 0.1667, 0.1706], ["Ga", 0.8333, 0.5, 0.1706], ["Ga", 0.0, 0.8333, 0.1706], ["Ga", 1.0, 0.3333, 0.1706], ["N", 0.0, 0.5, 0.1846], ["N", 0.1667, 0.8333, 0.1846], ["N", 0.0, 0.0, 0.1846], ["N", 0.1667, 0.3333, 0.1846], ["N", 0.3333, 0.6667, 0.1846], ["N", 0.3333, 0.1667, 0.1846], ["N", 0.5, 0.5, 0.1846], ["N", 0.6667, 0.8333, 0.1846], ["N", 0.5, 0.0, 0.1846], ["N", 0.6667, 0.3333, 0.1846], ["N", 0.8333, 0.6667, 0.1846], ["N", 0.8333, 0.1667, 0.1846], ["Ga", 0.0, 0.5, 0.2275], ["Ga", 0.1667, 0.8333, 0.2275], ["Ga", 0.0, 0.0, 0.2275], ["Ga", 0.1667, 0.3333, 0.2275], ["Ga", 0.3333, 0.6667, 0.2275], ["Ga", 0.3333, 0.1667, 0.2275], ["Ga", 0.5, 0.5, 0.2275], ["Ga", 0.6667, 0.8333, 0.2275], ["Ga", 0.5, 0.0, 0.2275], ["Ga", 0.6667, 0.3333, 0.2275], ["Ga", 0.8333, 0.6667, 0.2275], ["Ga", 0.8333, 0.1667, 0.2275], ["N", 0.1667, 0.6667, 0.2415], ["N", 0.3333, 1.0, 0.2415], ["N", 0.1667, 0.1667, 0.2415], ["N", 0.3333, 0.5, 0.2415], ["N", 0.5, 0.8333, 0.2415], ["N", 0.5, 0.3333, 0.2415], ["N", 0.6667, 0.6667, 0.2415], ["N", 0.8333, 1.0, 0.2415], ["N", 0.6667, 0.1667, 0.2415], ["N", 0.8333, 0.5, 0.2415], ["N", 0.0, 0.8333, 0.2415], ["N", 1.0, 0.3333, 0.2415], ["H", 0.3333, 1.0, 0.2638], ["H", 0.1667, 0.1667, 0.2638], ["H", 0.3333, 0.5, 0.2638], ["H", 0.5, 0.8333, 0.2638], ["H", 0.6667, 0.6667, 0.2638], ["H", 0.6667, 0.1667, 0.2638], ["H", 0.8333, 0.5, 0.2638], ["H", 0.0, 0.8333, 0.2638], ["H", 1.0, 0.3333, 0.2638], ["Sc", 0.1856, 0.6987, 0.6813], ["O", 0.131, 0.3044, 0.9088], ["Sc", 0.5253, 0.3272, 0.9362], ["O", 0.4836, 0.7434, 0.8652], ["Sc", 0.5322, 0.8127, 0.7336], ["B", 0.4221, 0.1377, 0.7248], ["O", 0.1703, 0.847, 0.6543], ["O", 0.6249, 0.8383, 0.653], ["O", 0.6087, 0.1305, 0.8553], ["O", 0.5087, 0.8811, 0.6914], ["O", 0.7856, 0.6023, 0.7335], ["O", 0.8204, 0.105, 0.809], ["O", 0.1654, 0.1342, 0.6963], ["Sc", 0.5613, 0.5499, 0.7332], ["O", 0.3672, 0.7241, 0.6539], ["O", 0.6059, 0.9607, 0.7672], ["Sc", 0.5282, 0.9452, 0.8804], ["O", 0.2186, 0.5806, 0.7062], ["O", 0.9307, 0.8162, 0.7071], ["B", 0.3292, 0.2289, 0.7621], ["O", 0.1561, 0.6247, 0.9264], ["B", 0.6814, 0.6417, 0.9474], ["O", 0.0011, 0.9787, 0.8068], ["B", 0.8857, 0.6794, 0.7141], ["O", 0.9389, 0.9724, 0.9087], ["Sc", 0.5098, 0.6277, 0.8961], ["O", 0.9739, 0.9788, 0.6562], ["O", 0.1067, 0.3352, 0.7137], ["Sc", 0.7716, 0.9761, 0.9276], ["O", 0.1443, 0.3044, 0.962], ["O", 0.8715, 0.3669, 0.9114], ["O", 0.5339, 0.8409, 0.9191], ["Sc", 0.429, 0.3114, 0.8693], ["O", 0.8499, 0.1465, 0.9567], ["O", 0.6394, 0.857, 0.963], ["O", 0.3108, 0.553, 0.9143], ["O", 0.5367, 0.1122, 0.8057], ["O", 0.835, 0.4451, 0.8557], ["O", 0.4826, 0.8382, 0.8194], ["O", 0.8777, 0.2476, 0.7506], ["O", 0.0348, 0.0683, 0.7598], ["O", 0.3958, 0.0253, 0.7422], ["O", 0.3402, 0.7982, 0.7477], ["B", 0.9466, 0.9116, 0.8828], ["B", 0.2632, 0.4101, 0.9097], ["O", 0.0298, 0.9891, 0.9611], ["O", 0.6238, 0.7215, 0.7082], ["B", 0.3137, 0.8869, 0.7322], ["O", 0.5587, 0.4194, 0.6961], ["O", 0.8452, 0.6563, 0.6543], ["B", 0.5313, 0.8695, 0.9487], ["O", 0.8079, 0.7056, 0.9619], ["Sc", 0.0114, 0.1764, 0.681], ["Sc", 0.9966, 0.3283, 0.9397], ["Sc", 0.3351, 0.3196, 0.685], ["O", 0.9859, 0.6355, 0.7767], ["B", 0.2273, 0.4656, 0.7111], ["Sc", 0.1667, 0.1527, 0.9373], ["O", 0.0892, 0.7494, 0.9613], ["Sc", 0.1121, 0.9464, 0.6844], ["O", 0.5338, 0.6831, 0.7613], ["B", 0.5602, 0.1769, 0.8325], ["O", 0.8207, 0.8579, 0.7705], ["O", 0.9875, 0.9824, 0.857], ["O", 0.8193, 0.0254, 0.6997], ["O", 0.5805, 0.4665, 0.7743], ["B", 0.9457, 0.9625, 0.7773], ["B", 0.8331, 0.4659, 0.916], ["Sc", 0.1901, 0.1879, 0.8065], ["B", 0.5848, 0.4266, 0.6671], ["O", 0.8547, 0.1755, 0.6528], ["O", 0.5697, 0.5248, 0.8659], ["B", 0.05, 0.6174, 0.9458], ["O", 0.3164, 0.1412, 0.7837], ["O", 0.5201, 0.0688, 0.652], ["Sc", 0.8101, 0.25, 0.8722], ["B", 0.4821, 0.7318, 0.8352], ["O", 0.949, 0.6181, 0.6966], ["B", 0.0972, 0.7256, 0.7883], ["O", 0.4108, 0.1754, 0.9023], ["O", 0.4787, 0.947, 0.9597], ["O", 0.3397, 0.6582, 0.9606], ["O", 0.3575, 0.9431, 0.8919], ["O", 0.3278, 0.3202, 0.8352], ["Sc", 0.655, 0.8213, 0.7933], ["B", 0.9206, 0.6021, 0.6667], ["Sc", 0.5267, 0.4691, 0.8155], ["O", 0.0015, 0.5543, 0.6531], ["Sc", 0.783, 0.8452, 0.685], ["O", 0.7781, 0.8277, 0.8307], ["O", 0.9201, 0.7765, 0.8857], ["B", 0.2682, 0.6193, 0.9354], ["O", 0.2195, 0.8568, 0.7104], ["O", 0.1834, 0.3199, 0.6558], ["O", 0.6522, 0.3099, 0.9604], ["O", 0.0596, 0.2698, 0.8015], ["O", 0.4976, 0.4663, 0.6522], ["O", 0.7337, 0.0667, 0.8954], ["Sc", 0.0634, 0.2548, 0.7558], ["B", 0.4978, 0.8094, 0.6665], ["Sc", 0.7721, 0.5873, 0.8683], ["O", 0.3587, 0.1599, 0.6545], ["O", 0.1881, 0.9883, 0.9159], ["O", 0.6578, 0.3725, 0.6535], ["O", 0.7813, 0.2616, 0.7042], ["O", 0.3916, 0.2361, 0.7343], ["O", 0.4664, 0.1328, 0.6969], ["B", 0.9443, 0.2116, 0.8202], ["O", 0.5042, 0.6389, 0.82], ["B", 0.7974, 0.4468, 0.8272], ["O", 0.7551, 0.5454, 0.8215], ["Sc", 0.9922, 0.8226, 0.932], ["Sc", 0.4181, 0.922, 0.7875], ["B", 0.9128, 0.9219, 0.8313], ["Sc", 0.7687, 0.4897, 0.7714], ["Sc", 0.6967, 0.0942, 0.6815], ["O", 0.7982, 0.3664, 0.805], ["O", 0.209, 0.8175, 0.8], ["O", 0.708, 0.451, 0.9062], ["O", 0.9553, 0.256, 0.8481], ["B", 0.3178, 0.0289, 0.9037], ["O", 0.3543, 0.4706, 0.7129], ["O", 0.9296, 0.5962, 0.9274], ["Sc", 0.7233, 0.1701, 0.7832], ["O", 0.5636, 0.5236, 0.9588], ["O", 0.379, 0.3961, 0.9057], ["O", 0.5427, 0.2891, 0.837], ["B", 0.7926, 0.278, 0.7332], ["O", 0.3432, 0.2106, 0.96], ["O", 0.704, 0.3046, 0.75], ["O", 0.272, 0.3131, 0.7671], ["O", 0.679, 0.6962, 0.9207], ["B", 0.4485, 0.1219, 0.6669], ["O", 0.0072, 0.4918, 0.9636]]}, "definitions": "The barrier for holes is the channel's valence edge less the insulator's, and that for electrons is the insulator's conduction edge less the channel's. By our own rule, the glass's valence edge passes over one filled level for every 20 anions, which in oxides usually puts it 0.2 to 0.7 eV under the highest, and with nitrogen can put it further. Its conduction edge passes over up to as many empty levels that are spread over fewer than ten atoms.", "run_times": ["r²SCAN and HSE06 on the channel's crystal (4 atoms): 11 s on 16 vCPUs (Intel Xeon).", "melt, quench and vibrations of the glass with PET-MAD, 6 runs (120 atoms): 2,685 to 4,186 s each on 4 vCPUs (AMD EPYC).", "r²SCAN relaxation of the glass in the DFT code, 6 runs (120 atoms): 204 to 570 s each on 16 vCPUs (AMD EPYC, Intel Xeon).", "levels of the glass in the DFT code, once with HSE06 and twice with dielectric-dependent PBE0, 6 runs (120 atoms): 371 to 1,030 s each on 16 vCPUs (AMD EPYC, Intel Xeon).", "melt and quench of the insulator on the channel with PET-MAD, 10 runs (302 atoms): 877 to 1,706 s each on 16 vCPUs (AMD EPYC, Intel Xeon).", "r²SCAN relaxation of the stack in the DFT code, 10 runs (392 atoms): 403 to 826 s each on 16 vCPUs (AMD EPYC, Intel Xeon)."]}